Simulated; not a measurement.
{"formula": "Y2(CN2)3", "space_group": "R-3c", "property": "point defect", "of": {"defect": "interstitial N"}, "method": {"name": "r²SCAN supercell at one k-point, searched from several starting structures in PBEsol, relaxed in VASP, given its energies by single points in our DFT code, corrected for its size, and set against HSE06's band edges", "program": "VASP 6.6.1 for the supercells' structures, with our DFT code for their energies, our DFT code for the band edges and the permittivity, and pydefect 0.10.1 for the correction", "known_error": "This sort of defect wasn't checked systematically, but donors' levels deeper than 0.1 eV were 0.4 eV from measured ones on average, and anion vacancies' 0.6 eV; formation energies were 0.5 eV off for Schottky and Frenkel pairs, nearly all in halides, and a like calculation of neutral oxygen vacancies was 0.8 eV off. All those tests but the oxygen vacancies' had VASP's energies for the supercells, and not our DFT code's. The cells weren't relaxed again in our DFT code, which would usually change the energies only slightly. A capture's relaxation and emission peak are more sensitive to that."}, "notes": ["Charges from +1 to −3 were calculated, in a supercell of 66 atoms whose images lie 10.6 Å apart. There, at one mean-value k-point, away from Γ, VASP relaxed 16 defect structures with PBEsol, and then, with r²SCAN, the best at each charge that the defect held. A relaxation stops, often at its first step in the second functional, once it is predicted to gain under 4 meV more in the first or 8 meV in the second, and that gain is counted. One that runs out of steps may have up to 50 meV left. The size correction (after Kumagai and Oba) uses a static permittivity of 6.0 to 12.7 by axis.", "The remaining notes are on the crystal's structure and ground state.", "The gap in r²SCAN is typically 20 to 30% too narrow, by our tests."], "caution": "Some of these results are doubtful; see the notes after them.", "structure": {"cell": {"a": 6.451, "c": 29.738}, "sites": [["Y", "12c", 0, 0, 0.1635], ["C", "18e", 0.2926, 0, 0.25], ["N", "36f", 0.0065, 0.4143, 0.9553]], "relaxed_in": "r²SCAN", "starting_structure": "a calculated one from the Materials Project"}, "values": {"host_band_gap_eV": 5.22, "stable_charges": [1, -1, -3], "further_charges_may_be_stable": true, "transition_levels": [{"charges": "+1/-1", "above_valence_band_eV": 2.82, "below_conduction_band_eV": 2.4}, {"charges": "-1/-3", "above_valence_band_eV": 4.82, "below_conduction_band_eV": 0.4}], "formation_energy_with_fermi_level_at_valence_band_top_eV": {"+1": 0.65, "0": 3.93, "-1": 6.29, "-2": 11.17, "-3": 15.94}, "formation_energy_with_fermi_level_in_mid_gap_eV": 3.26, "growth_for_these_energies": {"chemical_potentials_from_elements_at_0_K_eV": {"N": -0.59}, "in_equilibrium_with": ["elemental C", "solid YN from the Materials Project"]}, "capture_of_a_carrier": {"charge_before": 0, "captures": "electron", "zero_phonon_line_eV": 2.86, "relaxation_energy_eV": 2.14, "mean_phonon_energy_meV": null, "huang_rhys_factor": null, "classical_barrier_to_nonradiative_capture_eV": null, "emission_peak_if_radiative_eV": null, "emission_width_at_300_K_eV": null}}, "ground_state": {"method": "r²SCAN", "program": "our DFT code", "energy_above_hull_meV_per_atom": 7, "magnetic_order": "none"}, "notes_on_the_results": {"notes": ["Aligned by the mean electrostatic potential, HSE06's valence-band top lies 0.50 eV below r²SCAN's, and its conduction-band bottom 0.30 eV above r²SCAN's, whose gap is 4.42 eV with the supercell's settings. Unless it is said below, a deep level stays put while those edges move, so its depth changes by that edge's shift.", "The formation energies and levels are from single points in our DFT code with r²SCAN, at the same k-point, on the structures that VASP relaxed: the perfect cell's and the defect's at charges of +1, 0, −1, −2 and −3. The elements' energies are our DFT code's too, as the chemical potentials are. The structures, the spins, the orbitals that decide which states count and the relaxation that follows a capture are VASP's. So are r²SCAN's own gap and band edges above.", "The level (+1/−1) takes more than one electron at once (negative U), and there the charge 0 lies 0.46 eV higher. The level (−1/−3) takes more than one electron at once, but there the charge −2 lies 0.05 eV higher, so near that a negative U isn't shown.", "At a charge of −3, it has 2 Y at 2.04 Å, and 2 N atoms have moved 0.8 to 0.9 Å away from it. At a charge of −1, it has 1 C at 1.37 Å, and one N atom has moved 0.8 Å away from it. At a charge of +1, it has 1 N at 1.11 Å, and one N atom has moved 2.1 Å towards it.", "By these energies the crystal can't form from N₂ at 1000 K and 1 bar (−1.03 eV for N), so the growth that needs the least of that gas is taken, whether or not it is the best. From its element at 0 K, whatever else that would form, it costs 0.59 eV less.", "At a charge of 0 the defect can capture an electron from the conduction-band bottom, which frees 2.86 eV. The atoms then rearrange, by 11.7 amu^½ Å in mass-weighted distance, and give 2.14 eV to phonons, so the emission peaks at 0.72 eV. Of that relaxation, 0.23 eV is the correction for the cell's size, mostly for the ions' polarisation beyond it. The motion and its forces are only those within the cell. An atom moves by 1.5 Å or more, so that distance is too long if a like site lies nearer. By the forces that set off that motion, the phonons' mean energy is 39 meV, and so the Huang–Rhys factor is 55. That makes the band 0.68 eV wide at half its height in the cold, and 0.85 eV at 300 K. The two states' parabolas cross 0.06 eV up, which is the classical barrier to capture without light. Any error in HSE06's gap passes into these energies. This capture is at the level (0/−1), 2.36 eV above the valence-band top and 2.86 eV below the conduction-band bottom. That isn't among the levels above, since the state at a charge of 0 misses being stable by 0.46 eV where it comes nearest. In that state, with one unpaired electron and 67% of the atoms' spin on two N, it has 1 N at 1.17 Å, and one N atom has moved 1.5 Å towards it. One pair of parabolas doesn't describe so long a move, so the phonons' energy, the Huang–Rhys factor and the barrier can't be trusted. By these energies so much of what the capture frees goes to phonons that it would hardly give light, so its peak and width are only for information. In our tests in GaN, this method's emission peaks were 0.15 to 0.9 eV too low.", "The size correction reaches 1.9 eV, so the energy at a charge of −3 is less sure. Each charge's spin was chosen at a k-point that splits degenerate levels, and in PBEsol unless another came close there, so a higher one may be the true one. Only its likeliest places were calculated, so a lower one may have been missed. Only the nearest neighbours are listed, so longer bonds may be left out. HSE06 often makes so wide a gap too narrow, by a few tenths of an eV or, in the widest, by over 2 eV, so levels may lie further from one edge or both than is given, and one just inside the true gap may be missed. The edges' error also passes into the formation energies of charged states, and of those with a shallow or localised carrier.", "The remaining notes are on the crystal's structure and ground state.", "The crystal lies 7 meV per atom above another structure of this formula, one built by analogy with a form of Tm₂C₃N₆, in space group C2/m."]}, "run_times": {"this_property": ["Our DFT code, r²SCAN single point (22 atoms, 36 k-points): 7 s on 4 vCPUs (AMD EPYC).", "Our DFT code, HSE06 single point with band energies (22 atoms, 25 k-points, bands at 4 k-points): 77 s on 16 vCPUs (AMD EPYC).", "Our DFT code, r²SCAN single point with band energies (22 atoms, 64 k-points, bands at 4 k-points): 10 s on 4 vCPUs (AMD EPYC).", "Our DFT code, r²SCAN DFPT Γ-point phonons, permittivity and Born charges with their ground state (22 atoms, 36 k-points, further k-points of its own for the field's response): 47 s on 16 vCPUs (Intel Xeon).", "pydefect, finite-size charge corrections, 22 runs: 2 to 3 s each on 4 vCPUs (Intel Xeon), summing to 48 s.", "Our DFT code, r²SCAN single point, 6 runs (1 k-point): from 19 s (67 atoms, charged cell) to 33 s (67 atoms, spin-polarised) on 4 vCPUs (Intel Xeon), summing to 2.4 min.", "Its runs, timed or not, include those on the perfect crystal, and any on an element, but not those behind its hull of competing phases."]}}